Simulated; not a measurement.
{"formula": "Tl3Bi2ScS6", "space_group": "C2/m", "property": "orbital make-up of the electronic states", "method": {"name": "r²SCAN+rVV10, with Löwdin's projections of the states", "program": "our DFT code", "known_error": "In our tests on 61 crystals, our DFT code and VASP agreed within 0.05 eV on a centre and 1 point on a share nine times in ten, but another choice of orbitals often changes a share by 10 to 60% of itself, and typically moves a centre by 0.1 eV, or by 0.3 for an early metal's d and 0.7 for a metal's p."}, "notes": ["Our DFT code projects the states on free atoms' orbitals, made orthogonal by Löwdin's method, and our own script averages over energy, so counts and shares are approximate.", "A shell's centre is the mean energy of the middle 80% of its filled states, over all its element's atoms, and its marks are the means around their 10% and 90% points. Its count includes its share of the bonds, so a formally empty shell has one too.", "Energies are from the valence-band top, and states are counted down to −17 eV. A shell may have gaps between its marks, so its centre is a mean and needn't be a level. Weight in a distant band can pull a mark far out, and the centre too.", "The shares of the highest filled and the lowest empty state are means over any states that are degenerate with them. Those within 0.3 eV can differ, since a flatter band nearby can outweigh that state.", "The rest of the states lies in shells that aren't named, such as most elements' outer s, or in no orbital, as between the atoms. Most metals' empty p shells aren't projected on, so their neighbours' counts and shares take in part of that weight.", "The d shell of Sc is wide enough to take in part of the neighbours' states, so its weight in the filled states can be too high.", "These states are calculated without spin–orbit coupling, which would split Bi 6p and Tl 6p.", "The remaining notes are on the crystal's structure and ground state.", "Without spin–orbit coupling, the gap in r²SCAN+rVV10 of a compound of Pb, Bi or Po can be far wider than the real one, as it is in PbTe and Bi₂Te₃.", "With spin–orbit coupling a gap in r²SCAN+rVV10 is usually too narrow, so it needn't be nearer the real one than the gap without."], "structure": {"cell": {"a": 6.933, "b": 11.977, "c": 7.717, "beta": 107.32}, "sites": [["Tl", "2a", 0, 0, 0], ["Tl", "4g", 0, 0.3299, 0], ["Bi", "4h", 0, 0.1666, 0.5], ["Sc", "2d", 0, 0.5, 0.5], ["S", "4i", 0.2568, 0, 0.7062], ["S", "8j", 0.2227, 0.3439, 0.7012]], "relaxed_in": "r²SCAN+rVV10", "starting_structure": "a calculated one from the Alexandria database"}, "values": {"filled_shells": {"Tl 6s": {"electrons_per_atom": 1.9, "centre_eV": -4.59, "lower_mark_eV": -6.1, "upper_mark_eV": -1.0}, "Tl 6p": {"electrons_per_atom": 1.0, "centre_eV": null, "lower_mark_eV": null, "upper_mark_eV": -1.5}, "Bi 6s": {"electrons_per_atom": 2.0, "centre_eV": -10.19, "lower_mark_eV": -13.9, "upper_mark_eV": -2.8}, "Bi 6p": {"electrons_per_atom": 2.1, "centre_eV": null, "lower_mark_eV": null, "upper_mark_eV": -2.4}, "Sc 3d": {"electrons_per_atom": 1.6, "centre_eV": null, "lower_mark_eV": null, "upper_mark_eV": -0.9}, "S 3p": {"electrons_per_atom": 4.7, "centre_eV": -2.59, "lower_mark_eV": -5.1, "upper_mark_eV": -1.0}}, "shares_within_0.3_eV_of_the_valence_band_top_percent": {"S 3p": 71, "Tl 6s": 20, "Sc 3d": 3, "Bi 6p": 2, "Tl 6p": 1, "Bi 6s": 1, "the rest": 3}, "shares_within_0.3_eV_of_the_conduction_band_bottom_percent": {"Tl 6p": 53, "Bi 6p": 18, "S 3p": 10, "Sc 3d": 1, "Tl 6s": 1, "the rest": 17}, "shares_of_the_highest_filled_state_percent": {"S 3p": 74, "Tl 6s": 19, "Bi 6p": 4, "the rest": 3}, "shares_of_the_lowest_empty_state_percent": {"Tl 6p": 55, "Bi 6p": 19, "S 3p": 8, "the rest": 18}}, "ground_state": {"method": "r²SCAN+rVV10", "program": "our DFT code", "energy_above_hull_meV_per_atom": 4, "magnetic_order": "none"}, "notes_on_the_results": {"notes": ["Part of Tl 6p lies far down, among the s bands, which pull its lower mark down to −13.0 eV, and can pull its centre too, which comes out at −5.17 eV, so neither is given as a value.", "Part of Bi 6p lies far down, among the s bands, which pull its lower mark down to −12.5 eV, and can pull its centre too, which comes out at −4.72 eV, so neither is given as a value.", "Part of Sc 3d lies far down, among the s bands, which pull its lower mark down to −9.8 eV, and can pull its centre too, which comes out at −2.86 eV, so neither is given as a value."]}, "run_times": {"this_property": ["Our DFT code, r²SCAN+rVV10 single point with density of states (12 atoms, 100 k-points, 800-point k-mesh for the density of states): 27 s on 16 vCPUs (AMD EPYC)."]}}